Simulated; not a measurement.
{"defect": "one of the stack's own Si–Si bonds", "passivant": "H and NH₂", "place": "1.6 Å into the Si₀.₇₅Ge₀.₂₅ from interface 1, strained Si₀.₇₅Ge₀.₂₅(001) under SiO₂", "stack": "SiO₂ on strained Si₀.₇₅Ge₀.₂₅(001)", "series": ["the passivants of one bond (at Si89–Si104, one of the stack's own Si–Si bonds) in a stack of SiO₂ on strained Si₀.₇₅Ge₀.₂₅(001), by the passivant"], "model": "The clean cell has 208 atoms and is 10.9 × 10.9 Å in the plane. It repeats 18 Å of Si₀.₇₅Ge₀.₂₅ and 12 Å of amorphous SiO₂, with no vacuum. In the plane the Si₀.₇₅Ge₀.₂₅ has r²SCAN's lattice constant of Si (a = 5.444 Å). The alloy is ordered, but its atoms that bond to the film's anions are all Si, and so are those that bear H. Its band edges are those of a 16-atom cell of another order, which in r²SCAN lay within 0.06 eV (about 10% of the gap) of the mean of six random 64-atom ones. The film is one small, fully bonded network of about 2.2 g/cm³, which stands in for the glass. The channel's atoms with one, two and three bonds to O number 2, 5 and 2 at interface 1, and 2, 5 and 0 at interface 2. The cell has the bonds of a model of SiO₂ on Si(001). That is one of 48 networks that were annealed by switching bonds under a model of springs, with six H atoms on chosen sorts of site. The learned potential PET-MAD relaxed the lowest, and r²SCAN chose among eight for a low energy, a clean gap, a small field in the channel and a usual density. The cell was aged until 47 anneals and pushes with PET-MAD proposed nothing that r²SCAN put 0.01 eV lower. r²SCAN then relaxed its atoms and its period. A real interface has many local structures, and this is only one. The disorder of so small a cell leaves a built-in field of about 0.5 V/nm in the film, in HSE06, which shifts its levels with depth. The alloy's order has two planes of pure Si and two of half Ge in turn, which a trend with depth will follow. The three planes beside interface 2 have no Ge.", "method": "Plane-wave PAW DFT in our DFT code, with waves that fade out about a cutoff of 510 eV and end at 561, the one k-point (¼, ¼, ¼) and 0.01 eV of Gaussian smearing. The meta-GGA r²SCAN and the screened hybrid HSE06 each relaxed all the atoms, at a fixed lattice. The learned potential PET-MAD, which knows no charge, relaxed 44 starts of the bare defect and 76 with the passivant, and proposed their forms. Rough neutral single points, and then the relaxed states' orbitals, suggested which charges could be stable with the Fermi level between about -1.6 and 2.5 eV on HSE06's scale below. No charge past ±4 was tried, nor past ±2 in a cell that differs from the clean one only by an O atom or an added H. r²SCAN relaxed the likeliest forms, and any that were built by rule, with the charge +2, +1 or 0 when bare and +2, +1 or 0 with the passivant. In each charge that the bare defect or the passivated one held, it also relaxed any new form among the lowest two that another learned potential found from those forms and 32 or more distortions. For the bare and the passivated defect that search had two rounds, whose starts and forms are counted together, repeats included. The second had more and other distortions, and handed up to twice as many forms to r²SCAN. HSE06 relaxed the lowest of them, and further starts. Each charge's lowest state was then solved again with a free spin and a search for lower electronic states. A charge counts only if it stays at the defect, and its periodic images are removed by this study's own solution of Komsa and Pasquarello's model for layered dielectrics. The single points are only of the charges that HSE06 holds. So small a cell can't show a shallow level. A layer's band edges are calculated apart, in the same functional on a k-mesh, and lined up by the potential at its inner atoms. They are the bulk material's, and lack a thin layer's confinement, though a monolayer's are those of the lone sheet. A crystal's have r²SCAN's shift from spin–orbit coupling, which nothing else has, and a glass's lie in the tails of its bands. No energy has vibrations or temperature.", "known_errors": "Against 10 measured activation energies of H₂'s reaction with dangling bonds and of the H's loss, with zero-point terms, HSE06 was 0.35 eV off on average (16% of their size). That missed our marks, but beat predicting no change between like cases. The others' mean misses were: HISS 0.36 eV (17%), r²SCAN 0.39 eV (18%). At the Si and Ge of a channel, its barriers counted from H₂ in the gas were on average 0.33 eV too low (21%), and its energies to free an H atom 0.48 eV too high (18%). Some of the measured barriers count from H₂ dissolved in the oxide, which could move that first error by 0.1 eV (6%) either way. Those are all in Si, SiGe, SiC or SiO₂, and no other material's, passivant's or step's energy was checked. r²SCAN's anharmonic X–H stretches were on average 2.6% from 12 measured ones, some of them on free surfaces. That failed our check, as it did no better between like cases than predicting no change. Against 10 measured levels of dangling bonds at Si and SiC under SiO₂, HSE06 was 0.58 eV off on average (28% of the gap). That failed our check, as it did no better between like cases than predicting no change. On Si its +1/0 levels were on average 0.31 eV too low (28%), and its 0/−1 levels 0.13 eV too high (12%). On SiC those of a C adatom over a second-layer C, which may not be the measured centre, were 2.01 eV too high (62%). Against 46 measured levels of main-group defects in bulk crystals, placed in the middle of such stacks' channels, HSE06 gave a value for 43, and was 0.13 eV off on average (7% of the gap). That missed our marks, but beat predicting no change between like cases. Against 24 measured levels of transition metals placed likewise, HSE06 was 0.18 eV off on average (13% of the gap). That passed our check. Against 9 measured levels in insulators, which are less surely assigned, HSE06 gave a value for 7, and was 0.54 eV off on average (8% of the insulator's calculated gap), mostly too low. That missed our marks, but beat predicting no change between like cases. Against 36 measured valence offsets at insulators, HSE06 was 0.73 eV off on average (36% of their size), mostly too low. That missed our marks, but beat predicting no change between like cases. HSE06's isotropic hyperfine couplings were a median of 22% from 9 measured ones. That missed our marks, but beat predicting no change between like cases. A 4×4 k-mesh moved r²SCAN's formation energies of seven defects by up to 0.03 eV (about 1%) in a stack on Si that is 12 Å wide, and a Si vacancy's by 0.18 eV (about 5%) in one of 11 Å. The search for forms had one round unless the method says two, and it can miss a lower one, above all in a glass. After one round, a harder search put some charge over 0.1 eV lower in r²SCAN in 18 of 70 random defects, by 0.55 eV on average (19% of those formation energies) and up to 1.3. After two, a third round did so in 8 of 50 others, by 0.47 eV on average (23% of those formation energies) and up to 1.0. A state with fewer than two unpaired electrons had our DFT code's light search for lower electronic states, and its standard one lowered none of 180 such states. In 139 defects, VASP's r²SCAN levels on the same structures differed by 0.02 eV on average (0.8% of the first layer's HSE06 gap). In 73 cases drawn at random, a wider search from another seed found a passivated form over 0.1 eV lower in r²SCAN for 21, by up to 3.44 eV (74% of its binding energy). In 69 cases, VASP's r²SCAN binding energy on the same structures differed by 0.03 eV on average (0.5%).", "notes": ["In each charge the search preferred forms in which each group stays whole. One with other bonds can be lower.", "At a level outside the gap of Si₀.₇₅Ge₀.₂₅, one of the two charges would in time give its carrier to those bands. It stays at the defect here, since this thin cell's gap is wider or its own atoms hold it."], "conventions": "Edges, levels and orbitals count from each functional's own valence edge of Si₀.₇₅Ge₀.₂₅, where that layer comes nearest to the bare defect. A built-in field makes that edge vary with depth, which moves any energy that changes the charge. A binding energy is what it takes to remove the passivant, and a reaction energy is negative where passivation gives energy off. An energy at an edge or at mid-gap has the Fermi level there in Si₀.₇₅Ge₀.₂₅, and each defect in its lowest held charge. Atoms keep their numbers in the clean stack, added ones follow those, and z runs across the layers. Each near atom is at its periodic image nearest the defect, so a bond may cross the cell's edge. An IAO charge is an atom's charge in our DFT code's intrinsic atomic orbitals.", "band_edges_eV": {"HSE06": {"Si₀.₇₅Ge₀.₂₅": {"valence": 0.0, "conduction": 0.91}, "amorphous SiO₂": {"valence": -3.74, "conduction": 3.73}}, "HISS": {"Si₀.₇₅Ge₀.₂₅": {"valence": 0.0, "conduction": 1.17}, "amorphous SiO₂": {"valence": -4.26, "conduction": 4.28}}, "TASK": {"Si₀.₇₅Ge₀.₂₅": {"valence": 0.0, "conduction": 0.84}, "amorphous SiO₂": {"valence": -3.56, "conduction": 4.93}}, "r²SCAN": {"Si₀.₇₅Ge₀.₂₅": {"valence": 0.0, "conduction": 0.57}, "amorphous SiO₂": {"valence": -3.14, "conduction": 3.22}}, "G₀W₀ from HSE06, in the bulk crystal, on HSE06's scale, with no like correction to the defect's levels": {"known_error": "G₀W₀'s edges aren't shown to be better than the hybrids'. It has no vertex terms or vibrations, its gap of Si is 1.41 eV, or 26% over the 1.12 measured at room temperature, and a start from r²SCAN made seven crystals' gaps 6 to 15% narrower.", "Si₀.₇₅Ge₀.₂₅": {"valence": -0.55, "conduction": 0.63}}}, "binding_energy_eV": {"against a free H atom and a free NH₂ radical": {"with both in charge +2": {"HSE06": 5.35, "HISS": 5.47, "r²SCAN": 5.5}, "with both in charge +1": {"HSE06": 4.86, "HISS": 4.97, "r²SCAN": 5.08}, "with both in charge 0": {"HSE06": 4.06, "HISS": 4.08, "r²SCAN": 4.23}, "at the valence edge": {"HSE06": 4.06, "HISS": 4.25, "r²SCAN": 4.23}, "at mid-gap": {"HSE06": 4.06, "HISS": 4.08, "r²SCAN": 4.23}, "at the conduction edge": {"HSE06": 4.06, "HISS": 4.08, "r²SCAN": 4.23}}}, "reaction_energy_at_mid-gap_eV": {"exchanging atoms with H₂ molecules and N₂ molecules": {"HSE06": -0.32, "HISS": -0.47, "r²SCAN": -0.41}, "from NH₃": {"HSE06": 0.79, "HISS": 0.76, "r²SCAN": 0.58}}, "effect on the gap of Si₀.₇₅Ge₀.₂₅": {"bare, it is neutral across the gap; with the passivant, it is neutral across the gap": ["HSE06", "TASK", "r²SCAN"], "bare, it is neutral across the gap; with the passivant, it has a deep level in the gap": ["HISS"]}, "lowest_held_charges_as_the_Fermi_level_rises_through_that_gap": {"bare": {"HSE06": ["0"], "HISS": ["0"], "TASK": ["0"], "r²SCAN": ["0"]}, "passivated": {"HSE06": ["0"], "HISS": ["+2", "0"], "TASK": ["0"], "r²SCAN": ["0"]}}, "charge_transition_levels_eV": {"bare": {"+2/+1, which are never the lowest together in HSE06": {"HSE06": -0.3, "HISS": -0.19, "TASK": -0.76, "r²SCAN": -0.55}, "+2/0": {"HSE06": -0.71, "HISS": -0.61, "TASK": -1.23, "r²SCAN": -0.93}, "+1/0, which are never the lowest together in HSE06": {"HSE06": -1.12, "HISS": -1.02, "TASK": -1.71, "r²SCAN": -1.32}}, "passivated": {"+2/+1, which are never the lowest together in HSE06": {"HSE06": 0.19, "HISS": 0.3, "TASK": -0.17, "r²SCAN": -0.13}, "+2/0": {"HSE06": -0.07, "HISS": 0.08, "TASK": -0.41, "r²SCAN": -0.3}, "+1/0, which are never the lowest together in HSE06": {"HSE06": -0.32, "HISS": -0.14, "TASK": -0.66, "r²SCAN": -0.47}}}, "agreement_of_the_functionals": {"spread_of_the_binding_energy_at_mid-gap": "0.17 eV, or 4% of HSE06's binding energy", "all_give_the_reaction_with_the_elements_one_sign": true}, "bare_at_mid-gap_in_HSE06": [{"charge": "0", "net_spin_moment_mu_B": 0, "atoms": [{"atom": "Si89", "bonds_angstrom": {"O107": 1.637, "Si83": 2.313, "Si104": 2.333, "Si86": 2.338}, "bond_angles_degrees": [101.9, 103.6, 106.2, 111.6, 112.7, 119.8], "iao_charge": 0.47, "iao_charge_in_the_clean_stack": 0.47}, {"atom": "Si104", "bonds_angstrom": {"O196": 1.64, "O144": 1.649, "Si96": 2.308, "Si89": 2.333}, "bond_angles_degrees": [104.4, 107.1, 107.2, 108.5, 109.8, 119.6], "iao_charge": 1.03, "iao_charge_in_the_clean_stack": 1.03}], "distances_across_the_defect_angstrom": {"Si89–Si104": 2.33}, "largest_move_of_a_host_atom_angstrom": {"within 5 Å": 0.0, "beyond": 0.01}, "included_correction_for_periodic_images_eV": 0.0}], "passivated_in_HSE06": [{"charge": "+2", "net_spin_moment_mu_B": 0, "atoms": [{"atom": "H209", "bonds_angstrom": {"Si89": 1.479}, "iao_charge": -0.14}, {"atom": "N210", "bonds_angstrom": {"H211": 1.024, "H212": 1.029, "Si89": 1.787, "Si104": 1.847}, "bond_angles_degrees": [106.5, 106.6, 106.9, 108.0, 114.0, 114.5], "iao_charge": -0.83}, {"atom": "H211", "bonds_angstrom": {"N210": 1.024}, "iao_charge": 0.33}, {"atom": "H212", "bonds_angstrom": {"N210": 1.029}, "iao_charge": 0.34}, {"atom": "Si89", "bonds_angstrom": {"H209": 1.479, "O107": 1.691, "N210": 1.787, "Si83": 2.242}, "bond_angles_degrees": [96.4, 100.5, 100.6, 108.9, 117.0, 129.1], "iao_charge": 0.93, "iao_charge_in_the_clean_stack": 0.47}, {"atom": "Si104", "bonds_angstrom": {"O196": 1.617, "O144": 1.621, "N210": 1.847, "Si96": 2.291}, "bond_angles_degrees": [94.8, 107.3, 110.9, 112.6, 113.6, 115.9], "iao_charge": 1.34, "iao_charge_in_the_clean_stack": 1.03}, {"atom": "Si86", "bonds_angstrom": {"O107": 1.884, "Si94": 2.305, "Si73": 2.327, "Si78": 2.38}, "bond_angles_degrees": [92.4, 103.9, 110.4, 111.8, 115.3, 121.5], "iao_charge": 0.37, "iao_charge_in_the_clean_stack": -0.05}], "distances_across_the_defect_angstrom": {"Si89–Si104": 2.91}, "new_bonds_angstrom": {"Si86–O107": 1.88, "Si89–H209": 1.48, "Si89–N210": 1.79, "Si104–N210": 1.85, "N210–H211": 1.02, "N210–H212": 1.03}, "broken_bonds_angstrom": {"Si86–Si89": 2.9, "Si89–Si104": 2.91}, "largest_move_of_a_host_atom_angstrom": {"within 5 Å": 1.42, "beyond": 0.45}, "included_correction_for_periodic_images_eV": 0.23}, {"charge": "+1", "net_spin_moment_mu_B": 1, "atoms": [{"atom": "H209", "bonds_angstrom": {"Si89": 1.504}, "iao_charge": -0.15}, {"atom": "N210", "bonds_angstrom": {"H211": 1.018, "H212": 1.024, "Si104": 1.808, "Si89": 1.849}, "bond_angles_degrees": [105.0, 106.8, 107.8, 110.1, 111.9, 115.2], "iao_charge": -0.83}, {"atom": "H211", "bonds_angstrom": {"N210": 1.018}, "iao_charge": 0.32}, {"atom": "H212", "bonds_angstrom": {"N210": 1.024}, "iao_charge": 0.33}, {"atom": "Si89", "bonds_angstrom": {"H209": 1.504, "O107": 1.615, "N210": 1.849, "Si83": 2.279}, "bond_angles_degrees": [90.7, 93.6, 106.6, 112.5, 119.4, 124.0], "iao_charge": 0.91, "iao_charge_in_the_clean_stack": 0.47}, {"atom": "Si104", "bonds_angstrom": {"O144": 1.625, "O196": 1.628, "N210": 1.808, "Si96": 2.292}, "bond_angles_degrees": [96.4, 108.6, 111.5, 112.8, 112.8, 113.8], "iao_charge": 1.35, "iao_charge_in_the_clean_stack": 1.03}, {"atom": "Si86", "bonds_angstrom": {"Si78": 2.303, "Si73": 2.304, "Si94": 2.329}, "bond_angles_degrees": [111.7, 112.7, 123.1], "iao_charge": 0.01, "iao_charge_in_the_clean_stack": -0.05}], "distances_across_the_defect_angstrom": {"Si89–Si104": 2.9}, "new_bonds_angstrom": {"Si89–H209": 1.5, "Si89–N210": 1.85, "Si104–N210": 1.81, "N210–H211": 1.02, "N210–H212": 1.02}, "broken_bonds_angstrom": {"Si86–Si89": 2.68, "Si89–Si104": 2.9}, "largest_move_of_a_host_atom_angstrom": {"within 5 Å": 0.8, "beyond": 0.27}, "hirshfeld_spins": {"Si86": 0.34, "Si89": 0.14, "O107": 0.05}, "hyperfine_couplings_MHz": [{"atom": "Si86", "isotope": "Si-29", "isotropic": -123.1, "principal_values": [-232.3, -69.6, -67.5]}, {"atom": "H209", "isotope": "H-1", "isotropic": 98.6, "principal_values": [92.5, 98.6, 104.8]}, {"atom": "O107", "isotope": "O-17", "isotropic": -58.3, "principal_values": [-73.3, -50.9, -50.7]}, {"atom": "Si70", "isotope": "Si-29", "isotropic": -23.4, "principal_values": [-33.4, -18.9, -17.8]}], "localised_orbitals": [{"eV": 0.53, "spin": "down", "filling": 0.0, "share_on_the_near_atoms": 0.62, "largest_shares": {"Si86": 0.27, "Si89": 0.08, "H209": 0.07, "O107": 0.04}}], "included_correction_for_periodic_images_eV": 0.06}, {"charge": "0", "net_spin_moment_mu_B": 0, "atoms": [{"atom": "H209", "bonds_angstrom": {"Si89": 1.592}, "iao_charge": -0.24}, {"atom": "N210", "bonds_angstrom": {"H211": 1.018, "H212": 1.019, "Si104": 1.775, "Si89": 1.886}, "bond_angles_degrees": [106.8, 106.9, 107.2, 110.8, 112.2, 112.7], "iao_charge": -0.81}, {"atom": "H211", "bonds_angstrom": {"N210": 1.018}, "iao_charge": 0.32}, {"atom": "H212", "bonds_angstrom": {"N210": 1.019}, "iao_charge": 0.33}, {"atom": "Si89", "bonds_angstrom": {"H209": 1.592, "O107": 1.694, "N210": 1.886, "Si83": 2.284, "Si86": 2.323}, "iao_charge": 0.74, "iao_charge_in_the_clean_stack": 0.47}, {"atom": "Si104", "bonds_angstrom": {"O144": 1.624, "O196": 1.635, "N210": 1.775, "Si96": 2.276}, "bond_angles_degrees": [98.1, 108.3, 108.4, 112.7, 113.2, 114.7], "iao_charge": 1.35, "iao_charge_in_the_clean_stack": 1.03}], "distances_across_the_defect_angstrom": {"Si89–Si104": 3.01}, "new_bonds_angstrom": {"Si89–H209": 1.59, "Si89–N210": 1.89, "Si104–N210": 1.78, "N210–H211": 1.02, "N210–H212": 1.02}, "broken_bonds_angstrom": {"Si89–Si104": 3.01}, "largest_move_of_a_host_atom_angstrom": {"within 5 Å": 0.78, "beyond": 0.15}, "included_correction_for_periodic_images_eV": 0.0, "near_atoms_angstrom": {"N210": [0.27, 0.02, 0.45], "H211": [0.76, -0.87, 0.36], "H212": [0.75, 0.54, 1.18], "Si89": [0.36, 0.87, -1.23], "Si104": [-1.41, -0.35, 0.88], "H209": [-0.73, -0.21, -1.65], "O107": [1.26, 2.08, -0.46], "O144": [-2.19, 1.05, 1.13], "O196": [-1.12, -1.18, 2.26], "Si96": [-2.3, -1.66, -0.75], "Si83": [1.9, -0.37, -2.38], "O197": [0.65, 2.23, 2.13], "O190": [1.18, -2.56, 1.75], "Si97": [1.08, 3.08, 0.79], "Si86": [-0.96, 2.4, -2.38], "Si131": [-0.09, -2.36, 2.74], "H106": [3.39, 0.64, 1.23], "Si92": [3.13, -1.7, -0.9], "Si88": [-0.89, -3.02, -2.1], "Si99": [2.05, -3.27, 0.52], "Si101": [-3.29, 2.16, 0.56], "Si75": [0.43, -1.72, -3.57], "Si87": [-3.65, -0.33, -2.16], "Si138": [0.35, 2.2, 3.72], "Si78": [-2.31, 0.98, -3.59], "O192": [1.01, 0.8, 4.27], "Si72": [-0.94, -0.37, -4.93]}}], "hydrogen's_vibrations_in_r²SCAN": {"charge": "0", "stretches_with_only_that_bond's_atoms_moving_per_cm": [{"bond": "Si89–H209", "length_angstrom": 1.583, "with_H": {"harmonic": 1597, "anharmonic_fundamental": 1489}, "with_D": {"harmonic": 1149, "anharmonic_fundamental": 1093}}, {"bond": "N210–H212", "length_angstrom": 1.02, "with_H": {"harmonic": 3411, "anharmonic_fundamental": 3241}, "with_D": {"harmonic": 2492, "anharmonic_fundamental": 2402}}]}, "higher_forms_with_the_passivant": {"charge +2": {"r²SCAN": [{"eV_higher": 0.59, "net_spin_moment_mu_B": 0, "new_bonds_angstrom": {"Si89–N210": 1.87, "Si104–N210": 1.79, "O144–H209": 1.0, "N210–H211": 1.03, "N210–H212": 1.03}, "broken_bonds_angstrom": {"Si89–Si104": 3.2}}, {"eV_higher": 0.73, "net_spin_moment_mu_B": 0, "new_bonds_angstrom": {"Si83–H209": 1.62, "Si89–H209": 1.52, "Si89–N210": 1.82, "Si104–N210": 1.81, "N210–H211": 1.02, "N210–H212": 1.03}, "broken_bonds_angstrom": {"Si83–Si89": 2.99, "Si89–Si104": 3.06}}]}, "charge +1": {"HSE06": [{"eV_higher": 0.09, "net_spin_moment_mu_B": 1, "new_bonds_angstrom": {"Si89–N210": 1.85, "Si96–H209": 1.58, "Si104–N210": 1.8, "N210–H211": 1.02, "N210–H212": 1.03}, "broken_bonds_angstrom": {"Si89–Si104": 3.15, "Si96–Ge103": 3.04}}], "r²SCAN": [{"eV_higher": 0.11, "net_spin_moment_mu_B": 1, "new_bonds_angstrom": {"Si89–N210": 1.86, "Si96–H209": 1.63, "Si104–N210": 1.8, "N210–H211": 1.02, "N210–H212": 1.03}, "broken_bonds_angstrom": {"Si89–Si104": 3.12, "Si96–Ge103": 2.87}}]}, "charge 0": {"HSE06": [{"eV_higher": 0.1, "net_spin_moment_mu_B": 0, "new_bonds_angstrom": {"Si89–H209": 1.49, "Si104–N210": 1.71, "N210–H211": 1.0, "N210–H212": 1.01}, "broken_bonds_angstrom": {"Si89–Si104": 3.4}}], "r²SCAN": [{"eV_higher": 0.04, "net_spin_moment_mu_B": 0, "new_bonds_angstrom": {"Si89–H209": 1.49, "Si104–N210": 1.71, "N210–H211": 1.0, "N210–H212": 1.01}, "broken_bonds_angstrom": {"Si89–Si104": 3.4}}, {"eV_higher": 0.24, "net_spin_moment_mu_B": 0, "new_bonds_angstrom": {"Si89–N210": 1.81, "Si104–H209": 1.5, "Si104–N210": 1.93, "N210–H211": 1.02, "N210–H212": 1.02}, "broken_bonds_angstrom": {"Si89–Si104": 3.29}}, {"eV_higher": 0.41, "net_spin_moment_mu_B": 0, "new_bonds_angstrom": {"Si89–N210": 1.83, "Si96–H209": 1.55, "Ge103–Si104": 2.64, "Si104–N210": 1.92, "N210–H211": 1.02, "N210–H212": 1.02}, "broken_bonds_angstrom": {"Si89–Si104": 3.31, "Si96–Ge103": 3.24}}, {"eV_higher": 0.45, "net_spin_moment_mu_B": 0, "new_bonds_angstrom": {"Si89–H209": 1.49, "Si104–N210": 1.71, "N210–H211": 1.0, "N210–H212": 1.01}, "broken_bonds_angstrom": {"Si89–Si104": 3.22}}, {"eV_higher": 1.07, "net_spin_moment_mu_B": 0, "new_bonds_angstrom": {"Si89–H209": 1.48, "Si89–N210": 1.82, "Si104–N210": 1.82, "N210–H211": 1.02, "N210–H212": 1.03}, "broken_bonds_angstrom": {"Si86–Si89": 3.44, "Si89–Si104": 2.95}}]}}, "run_times": ["r²SCAN relaxation in our DFT code, 16 runs (208 atoms): 37 to 334 s each on 16 vCPUs (AMD EPYC, Intel Xeon).", "search of the defect's forms with the learned potential PET-MAD, 4 runs (208 to 212 atoms): 306 to 749 s each on 16 vCPUs (AMD EPYC).", "r²SCAN single point with a search for lower states in our DFT code, 7 runs (208 atoms): 97 to 326 s each on 16 vCPUs (AMD EPYC, Intel Xeon).", "r²SCAN rough single points on the proposed forms in our DFT code, 11 runs (208 to 212 atoms): 49 to 118 s each on 16 vCPUs (AMD EPYC, AMD EPYC 9755, Intel Xeon).", "relaxations with a learned potential, and not DFT, 12 runs (208 to 212 atoms): 5 to 13 s each on one shared H100.", "HSE06 relaxation in our DFT code, 2 runs (208 atoms): 221 to 522 s each on 16 vCPUs (AMD EPYC, Intel Xeon).", "HSE06 single point with a search for lower states in our DFT code, 4 runs (208 to 212 atoms): 31 to 34 s each on one H100.", "HSE06 relaxation in our DFT code, 3 runs (208 atoms): 15 to 25 s each on one H200.", "HSE06 single point with a search for lower states in our DFT code, 3 runs (208 atoms): 27 to 33 s each on one H200.", "HISS single point with a search for lower states in our DFT code, 4 runs (208 atoms): 42 to 58 s each on one H200.", "TASK single point with a search for lower states in our DFT code, 4 runs (208 atoms): 90 to 202 s each on 16 vCPUs (AMD EPYC, Intel Xeon).", "r²SCAN relaxation in our DFT code, 22 runs (208 to 212 atoms): 11 to 30 s each on one H100.", "r²SCAN single point with a search for lower states in our DFT code, 3 runs (212 atoms): 11 to 13 s each on one H100.", "HSE06 relaxation in our DFT code, 5 runs (212 atoms): 15 to 26 s each on one H100.", "HISS single point with a search for lower states in our DFT code, 3 runs (212 atoms): 45 to 48 s each on one H100.", "TASK single point with a search for lower states in our DFT code, 3 runs (212 atoms): 11 to 13 s each on one H100.", "r²SCAN displacements of hydrogen in our DFT code (212 atoms): 703 s on 16 vCPUs (Intel Xeon 6975P-C)."]}